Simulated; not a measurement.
{"material": "WGe₂ on H-terminated diamond(001)", "family": "contacts to diamond", "design": {"semiconductor": "diamond", "face": "(001)", "contact": "WGe2", "termination": "H"}, "name": "WGe₂ on H-terminated diamond(001)", "semiconductor": "diamond", "semiconductor_face": "(001)", "contact": "WGe2", "contact_structure": "MoSi₂ type", "contact_space_group": "I4/mmm", "spin": "none, so any magnetic order is left out", "terminating_element": "H", "segregated_element": null, "method": "Periodic cells of alternating semiconductor and contact, each with two interfaces and its own orientation of the contact, which takes the strain. The learned potential PET-MAD chose each cell's endings and arrangement. Our DFT code then relaxed all but the semiconductor's middle in r²SCAN (PAW, 480 eV). A barrier joins r²SCAN's Fermi level to the bulk's HSE06 band edges through the electrostatic potential in that middle, with spin–orbit coupling in the valence edge. It and the interface energy are means of the cell's two interfaces. The interface energy is against the bulk semiconductor and the strained contact, whose strain energy is the learned potential's, at the chemical potentials given, which are in the middle of any range that is left free, and against the pure element for any added atoms. That with no reservoir has each cell at the potentials that favour it least, of those that the two crystals allow. A relaxation has settled once its forces are under 0.12 eV/Å and the next step promises under 0.03 eV, or once they are under 0.35 eV/Å and two steps have gained under 0.03 eV.", "check_against_measurements": {"summary": "This method failed its comparison with measurements on such contacts. Against published hole barriers of 38 contacts on bare or terminated diamond, it was 0.62 eV off (root mean square), and 0.31 eV too high on average. The difference between two contacts or terminations was 0.66 eV off, which ties with the 0.67 eV of predicting none. Compounds and interface energies are unchecked. That comparison came before terminated faces were made to keep their order, and a rerun of most of those cases was no better. The calculated gap is 5.30 eV, against a measured 5.47 (as quoted by Baumann and Nemanich, Journal of Applied Physics 83, 2072, 1998). So these values are this method's, and aren't known to be a real contact's.", "properties": {}}, "notes": ["with one cell, the barrier is that of the arrangement found, and another search could give a different one", "every interface is clean and at 0 K; the search lets the outer 3 to 4 Å of each crystal mix, which for a reactive metal can take up most or all of the contact, as that may be only 11 Å thick", "the search is short and can miss the lowest arrangement, and the barriers have no image lowering or band bending", "the k-mesh is shifted to leave out the zone's centre, so states at a band's very edge aren't sampled; a negative barrier means that the Fermi level lies in the band, and its size is rough", "VASP supplied the band edges' small steps from the k-mesh to the true extrema, and the spin–orbit shift", "each face has one terminating atom for each of its outer atoms, and the search favoured arrangements that keep that layer on it under the contact"], "caution": "Some of these results are doubtful; see the notes after them.", "electron_barrier_eV": 4.95, "hole_barrier_eV": 0.35, "hse06_band_gap_eV": 5.3, "interface_energy_J_per_m2": 1.36, "interface_energy_with_no_reservoir_J_per_m2": 1.36, "values_are": "means over the cells", "cells_without_a_result": 0, "barrier_standard_error_eV": 0.14, "barrier_standard_error_is": "from the 0.14 eV by which such a contact's cells usually scatter", "chemical_potentials_against_the_elements_eV": {"C": 0.0, "W": 0.13, "Ge": 0.13}, "cells": [{"contact_face": "(001)", "contact_strains_percent": [-4.2, -4.2], "area_angstrom2": 50.7, "formula": "C168H16Ge36W15", "electron_barrier_eV": 4.95, "hole_barrier_eV": 0.35, "interface_energy_J_per_m2": 1.36, "rough_electron_barriers_at_the_semiconductors_upper_and_lower_faces_from_the_field_in_its_middle_eV": [5.02, 4.88], "k_mesh": [4, 4, 1], "largest_force_eV_per_angstrom": 0.281, "relaxation_settled": true, "thickest_mixed_layer_angstrom": 0.0, "contact_atoms": 51, "contact_atoms_over_3.6_angstrom_from_the_semiconductors": 51, "structure_from_the_learned_potential": {"lattice_angstrom": [[5.035, 5.035, 0.0], [-5.035, 5.035, 0.0], [1.36, -2.705, 39.502]], "species": ["W", "W", "W", "W", "W", "Ge", "Ge", "Ge", "Ge", "Ge", "Ge", "Ge", "Ge", "H", "H", "H", "H", "H", "H", "H", "H", "C", "C", "C", "C", "C", "C", "C", "C", "C", "C", "C", "C", "C", "C", "C", "C", "C", "C", "C", "C", "C", "C", "C", "C", "C", "C", "C", "C", "C", "C", "C", "C", "C", "C", "C", "C", "C", "C", "C", "C", "C", "C", "C", "C", "C", "C", "C", "C", "C", "C", "C", "C", "C", "C", "C", "C", "C", "C", "C", "C", "C", "C", "C", "C", "C", "C", "C", "C", "C", "C", "C", "C", "C", "C", "C", "C", "C", "C", "C", "C", "C", "C", "C", "C", "C", "C", "C", "C", "C", "C", "C", "C", "C", "C", "C", "C", "C", "C", "C", "C", "C", "C", "C", "C", "C", "C", "C", "C", "C", "C", "C", "C", "C", "C", "C", "C", "C", "C", "C", "C", "C", "C", "C", "C", "C", "C", "C", "C", "C", "C", "C", "C", "C", "C", "C", "C", "C", "C", "C", "C", "C", "C", "C", "C", "C", "C", "C", "C", "C", "C", "C", "C", "C", "C", "C", "C", "C", "C", "C", "C", "C", "C", "C", "C", "C", "C", "C", "C", "H", "H", "H", "H", "H", "H", "H", "H", "Ge", "Ge", "Ge", "Ge", "Ge", "Ge", "Ge", "Ge", "W", "W", "W", "W", "W", "Ge", "Ge", "Ge", "Ge", "Ge", "Ge", "Ge", "Ge", "Ge", "Ge", "W", "W", "W", "W", "W", "Ge", "Ge", "Ge", "Ge", "Ge", "Ge", "Ge", "Ge", "Ge", "Ge"], "cartesian_positions_angstrom": [[1.009, 6.35, -16.49], [4.024, 5.342, -16.5], [-3.031, 4.334, -16.485], [-0.002, 3.328, -16.487], [-2.022, 7.357, -16.485], [-2.054, 2.318, -15.021], [0.037, 8.369, -15.011], [1.028, 1.3, -14.991], [1.987, 4.346, -14.988], [-1.004, 5.341, -14.981], [-1.832, 7.361, -13.586], [4.021, 5.353, -13.588], [-0.158, 3.296, -13.585], [-0.004, 6.269, -10.712], [-2.509, 3.789, -10.718], [2.525, 3.792, -10.726], [-2.511, 6.27, -10.724], [0.003, 3.784, -10.717], [0.004, 1.244, -10.712], [0.004, 8.828, -10.715], [2.524, 6.273, -10.725], [-2.51, 4.224, -9.717], [0.002, 5.838, -9.709], [0.006, 4.221, -9.716], [2.521, 4.22, -9.72], [-2.513, 5.84, -9.72], [0.004, 0.808, -9.71], [2.52, 5.838, -9.723], [0.006, 9.258, -9.711], [-3.766, 3.864, -8.904], [-3.768, 6.196, -8.903], [-1.252, 3.868, -8.902], [3.774, 6.193, -8.904], [-1.259, 6.193, -8.904], [1.264, 3.866, -8.904], [1.265, 6.19, -8.901], [3.778, 3.867, -8.903], [-1.254, 7.547, -8.095], [1.258, 7.545, -8.094], [1.261, 2.514, -8.093], [-1.257, 2.511, -8.092], [3.779, 5.03, -7.913], [-3.778, 5.03, -7.917], [-1.255, 5.031, -7.914], [1.26, 5.026, -7.913], [0.001, 7.548, -7.166], [-2.512, 7.546, -7.17], [0.002, 2.514, -7.168], [-2.518, 2.508, -7.17], [2.518, 5.03, -7.063], [0.002, -0.002, -7.06], [-2.517, 5.026, -7.068], [0.002, 5.03, -7.062], [0.002, 8.793, -6.223], [2.522, 6.302, -6.226], [2.515, 3.755, -6.224], [0.004, 1.271, -6.223], [-2.516, 6.3, -6.229], [0.002, 3.756, -6.226], [0.0, 6.303, -6.224], [-2.514, 3.753, -6.228], [-1.257, 1.272, -5.337], [1.262, 6.306, -5.339], [1.264, 1.27, -5.336], [-1.257, 3.756, -5.339], [1.265, 8.791, -5.337], [-1.26, 8.793, -5.338], [1.256, 3.757, -5.334], [-1.259, 6.307, -5.335], [-3.777, 5.031, -4.456], [3.777, 5.033, -4.456], [-1.26, 5.029, -4.456], [1.26, 5.034, -4.455], [1.258, 7.547, -4.442], [-1.259, 2.514, -4.442], [1.259, 2.512, -4.441], [-1.258, 7.552, -4.441], [0.0, 0.0, -3.561], [0.0, 2.518, -3.561], [-2.518, 2.518, -3.561], [-2.518, 5.036, -3.561], [2.518, 2.518, -3.561], [2.518, 5.036, -3.561], [0.0, 5.036, -3.561], [0.0, 7.553, -3.561], [0.0, 1.259, -2.67], [0.0, 3.777, -2.67], [-2.518, 3.777, -2.67], [-2.518, 6.294, -2.67], [2.518, 3.777, -2.67], [2.518, 6.294, -2.67], [0.0, 6.294, -2.67], [0.0, 8.812, -2.67], [-3.777, 3.777, -1.78], [1.259, 1.259, -1.78], [-1.259, 1.259, -1.78], [-1.259, 3.777, -1.78], [-1.259, 6.294, -1.78], [3.777, 3.777, -1.78], [1.259, 3.777, -1.78], [1.259, 6.294, -1.78], [-3.777, 5.036, -0.89], [1.259, 2.518, -0.89], [-1.259, 2.518, -0.89], [-1.259, 5.036, -0.89], [-1.259, 7.553, -0.89], [3.777, 5.036, -0.89], [1.259, 5.036, -0.89], [1.259, 7.553, -0.89], [-2.518, 2.518, 0.0], [-2.518, 5.036, 0.0], [0.0, 0.0, 0.0], [0.0, 2.518, 0.0], [0.0, 5.036, 0.0], [0.0, 7.553, 0.0], [2.518, 2.518, 0.0], [2.518, 5.036, 0.0], [-2.518, 3.777, 0.89], [-2.518, 6.294, 0.89], [0.0, 1.259, 0.89], [0.0, 3.777, 0.89], [0.0, 6.294, 0.89], [0.0, 8.812, 0.89], [2.518, 3.777, 0.89], [2.518, 6.294, 0.89], [-1.259, 1.259, 1.78], [-1.259, 3.777, 1.78], [-3.777, 3.777, 1.78], [1.259, 1.259, 1.78], [1.259, 3.777, 1.78], [1.259, 6.294, 1.78], [-1.259, 6.294, 1.78], [3.777, 3.777, 1.78], [-1.259, 2.518, 2.67], [-1.259, 5.036, 2.67], [-3.777, 5.036, 2.67], [1.259, 2.518, 2.67], [1.259, 5.036, 2.67], [1.259, 7.553, 2.67], [-1.259, 7.553, 2.67], [3.777, 5.036, 2.67], [0.0, 0.0, 3.561], [0.0, 2.518, 3.561], [-2.518, 2.518, 3.561], [-2.518, 5.036, 3.561], [2.518, 2.518, 3.561], [2.518, 5.036, 3.561], [0.0, 5.036, 3.561], [0.0, 7.553, 3.561], [2.527, 6.294, 4.449], [-0.003, 6.295, 4.45], [-0.011, 8.812, 4.447], [-2.508, 6.294, 4.45], [-0.01, 3.776, 4.45], [-2.51, 3.776, 4.451], [2.524, 3.778, 4.45], [-0.012, 1.259, 4.452], [1.262, 6.291, 5.297], [-3.778, 6.289, 5.295], [1.257, 8.808, 5.291], [1.257, 3.775, 5.297], [-1.255, 6.298, 5.386], [-1.261, 3.779, 5.388], [3.776, 6.295, 5.391], [-1.262, 8.813, 5.388], [1.263, 2.516, 6.145], [-3.776, 5.028, 6.145], [1.264, 7.552, 6.142], [1.257, 5.035, 6.148], [-1.26, 5.038, 6.314], [-1.259, 7.555, 6.315], [-1.257, 2.521, 6.315], [3.775, 5.036, 6.318], [-4.942, 5.032, 7.13], [2.424, 5.033, 7.131], [2.425, 7.557, 7.132], [0.095, 2.521, 7.13], [-2.612, 5.033, 7.129], [2.427, 2.518, 7.131], [0.088, 5.032, 7.133], [0.097, 7.554, 7.125], [0.448, 8.809, 7.945], [-2.967, 3.778, 7.944], [2.07, 6.294, 7.936], [0.446, 3.778, 7.944], [0.45, 1.259, 7.932], [2.064, 3.775, 7.938], [-2.967, 6.292, 7.936], [0.449, 6.294, 7.933], [0.012, 8.807, 8.947], [-2.54, 3.776, 8.949], [0.01, 3.779, 8.945], [0.013, 1.248, 8.933], [2.495, 3.773, 8.942], [2.506, 6.291, 8.938], [0.014, 6.285, 8.934], [-2.543, 6.293, 8.943], [2.372, 3.651, 11.839], [3.22, 6.636, 11.844], [-3.508, 5.674, 11.855], [-2.668, 3.64, 13.227], [0.329, 2.657, 13.24], [4.4, 4.638, 13.246], [-1.62, 6.671, 13.26], [1.317, 5.656, 13.262], [-3.682, 5.66, 14.739], [3.376, 6.666, 14.74], [-0.65, 4.653, 14.741], [0.344, 7.673, 14.74], [2.365, 3.644, 14.753], [4.375, 4.655, 16.04], [-1.673, 6.662, 16.044], [-2.67, 3.645, 16.032], [1.368, 5.662, 16.044], [0.353, 2.632, 16.038], [3.372, 6.667, 17.516], [2.364, 3.645, 17.517], [-3.68, 5.658, 17.513], [0.35, 7.675, 17.502], [-0.656, 4.65, 17.502], [-2.673, 3.645, 18.875], [1.355, 5.66, 18.878], [0.348, 2.639, 18.88], [4.376, 4.653, 18.88], [-1.665, 6.666, 18.876], [3.369, 6.667, 20.253], [2.364, 3.641, 20.253], [-3.677, 5.659, 20.242], [0.35, 7.672, 20.239], [-0.659, 4.651, 20.241], [-2.675, 3.648, 21.717], [1.346, 5.656, 21.712], [0.349, 2.638, 21.721], [4.387, 4.654, 21.708], [-1.662, 6.66, 21.719]]}, "structure_relaxed_in_r2scan": {"lattice_angstrom": [[5.035, 5.035, 0.0], [-5.035, 5.035, 0.0], [1.363, -2.705, 39.631]], "species": ["W", "W", "W", "W", "W", "Ge", "Ge", "Ge", "Ge", "Ge", "Ge", "Ge", "Ge", "H", "H", "H", "H", "H", "H", "H", "H", "C", "C", "C", "C", "C", "C", "C", "C", "C", "C", "C", "C", "C", "C", "C", "C", "C", "C", "C", "C", "C", "C", "C", "C", "C", "C", "C", "C", "C", "C", "C", "C", "C", "C", "C", "C", "C", "C", "C", "C", "C", "C", "C", "C", "C", "C", "C", "C", "C", "C", "C", "C", "C", "C", "C", "C", "C", "C", "C", "C", "C", "C", "C", "C", "C", "C", "C", "C", "C", "C", "C", "C", "C", "C", "C", "C", "C", "C", "C", "C", "C", "C", "C", "C", "C", "C", "C", "C", "C", "C", "C", "C", "C", "C", "C", "C", "C", "C", "C", "C", "C", "C", "C", "C", "C", "C", "C", "C", "C", "C", "C", "C", "C", "C", "C", "C", "C", "C", "C", "C", "C", "C", "C", "C", "C", "C", "C", "C", "C", "C", "C", "C", "C", "C", "C", "C", "C", "C", "C", "C", "C", "C", "C", "C", "C", "C", "C", "C", "C", "C", "C", "C", "C", "C", "C", "C", "C", "C", "C", "C", "C", "C", "C", "C", "C", "C", "C", "C", "H", "H", "H", "H", "H", "H", "H", "H", "Ge", "Ge", "Ge", "Ge", "Ge", "Ge", "Ge", "Ge", "W", "W", "W", "W", "W", "Ge", "Ge", "Ge", "Ge", "Ge", "Ge", "Ge", "Ge", "Ge", "Ge", "W", "W", "W", "W", "W", "Ge", "Ge", "Ge", "Ge", "Ge", "Ge", "Ge", "Ge", "Ge", "Ge"], "cartesian_positions_angstrom": [[1.03, 6.376, -16.55], [4.023, 5.34, -16.487], [-3.039, 4.296, -16.572], [-0.013, 3.319, -16.481], [-2.007, 7.347, -16.493], [-1.989, 2.333, -15.05], [-0.015, 8.318, -15.062], [1.017, 1.286, -15.051], [2.003, 4.345, -15.056], [-1.001, 5.349, -15.057], [-1.947, 7.266, -13.632], [4.037, 5.28, -13.659], [-0.114, 3.43, -13.64], [-0.001, 6.264, -10.739], [-2.516, 3.802, -10.734], [2.516, 3.798, -10.732], [-2.516, 6.264, -10.731], [0.0, 3.804, -10.728], [0.001, 1.226, -10.724], [-0.004, 8.837, -10.731], [2.514, 6.263, -10.732], [-2.514, 4.22, -9.723], [-0.002, 5.841, -9.73], [0.0, 4.222, -9.719], [2.515, 4.22, -9.723], [-2.513, 5.841, -9.723], [-0.0, 0.808, -9.714], [2.515, 5.842, -9.721], [0.001, 9.256, -9.721], [-3.774, 3.865, -8.917], [-3.77, 6.202, -8.913], [-1.256, 3.865, -8.912], [3.773, 6.204, -8.911], [-1.257, 6.202, -8.914], [1.256, 3.865, -8.915], [1.253, 6.202, -8.916], [3.774, 3.865, -8.916], [-1.257, 7.552, -8.108], [1.261, 7.555, -8.106], [1.26, 2.518, -8.105], [-1.255, 2.518, -8.105], [3.778, 5.032, -7.92], [-3.776, 5.031, -7.917], [-1.261, 5.034, -7.917], [1.254, 5.032, -7.918], [0.001, 7.551, -7.18], [-2.516, 7.552, -7.18], [0.002, 2.52, -7.179], [-2.514, 2.517, -7.18], [2.516, 5.034, -7.073], [0.001, -0.003, -7.068], [-2.518, 5.034, -7.064], [-0.003, 5.034, -7.067], [0.001, 8.795, -6.231], [2.52, 6.308, -6.234], [2.521, 3.761, -6.234], [0.002, 1.272, -6.234], [-2.517, 6.31, -6.23], [0.001, 3.761, -6.23], [0.0, 6.309, -6.231], [-2.517, 3.757, -6.23], [-1.258, 1.273, -5.344], [1.262, 6.309, -5.341], [1.259, 1.276, -5.341], [-1.257, 3.758, -5.34], [1.261, 8.794, -5.34], [-1.258, 8.796, -5.34], [1.262, 3.76, -5.342], [-1.257, 6.311, -5.339], [-3.779, 5.036, -4.457], [3.777, 5.035, -4.457], [-1.26, 5.033, -4.457], [1.261, 5.034, -4.456], [1.259, 7.552, -4.446], [-1.259, 2.514, -4.448], [1.259, 2.518, -4.448], [-1.259, 7.556, -4.446], [0.0, 0.0, -3.561], [0.0, 2.518, -3.561], [-2.518, 2.518, -3.561], [-2.518, 5.036, -3.561], [2.518, 2.518, -3.561], [2.518, 5.036, -3.561], [0.0, 5.036, -3.561], [0.0, 7.553, -3.561], [0.0, 1.259, -2.67], [0.0, 3.777, -2.67], [-2.518, 3.777, -2.67], [-2.518, 6.294, -2.67], [2.518, 3.777, -2.67], [2.518, 6.294, -2.67], [0.0, 6.294, -2.67], [0.0, 8.812, -2.67], [-3.777, 3.777, -1.78], [1.259, 1.259, -1.78], [-1.259, 1.259, -1.78], [-1.259, 3.777, -1.78], [-1.259, 6.294, -1.78], [3.777, 3.777, -1.78], [1.259, 3.777, -1.78], [1.259, 6.294, -1.78], [-3.777, 5.036, -0.89], [1.259, 2.518, -0.89], [-1.259, 2.518, -0.89], [-1.259, 5.036, -0.89], [-1.259, 7.553, -0.89], [3.777, 5.036, -0.89], [1.259, 5.036, -0.89], [1.259, 7.553, -0.89], [-2.518, 2.518, 0.0], [-2.518, 5.036, 0.0], [0.0, 0.0, 0.0], [0.0, 2.518, 0.0], [0.0, 5.036, 0.0], [0.0, 7.553, 0.0], [2.518, 2.518, 0.0], [2.518, 5.036, 0.0], [-2.518, 3.777, 0.89], [-2.518, 6.294, 0.89], [0.0, 1.259, 0.89], [0.0, 3.777, 0.89], [0.0, 6.294, 0.89], [0.0, 8.812, 0.89], [2.518, 3.777, 0.89], [2.518, 6.294, 0.89], [-1.259, 1.259, 1.78], [-1.259, 3.777, 1.78], [-3.777, 3.777, 1.78], [1.259, 1.259, 1.78], [1.259, 3.777, 1.78], [1.259, 6.294, 1.78], [-1.259, 6.294, 1.78], [3.777, 3.777, 1.78], [-1.259, 2.518, 2.67], [-1.259, 5.036, 2.67], [-3.777, 5.036, 2.67], [1.259, 2.518, 2.67], [1.259, 5.036, 2.67], [1.259, 7.553, 2.67], [-1.259, 7.553, 2.67], [3.777, 5.036, 2.67], [0.0, 0.0, 3.561], [0.0, 2.518, 3.561], [-2.518, 2.518, 3.561], [-2.518, 5.036, 3.561], [2.518, 2.518, 3.561], [2.518, 5.036, 3.561], [0.0, 5.036, 3.561], [0.0, 7.553, 3.561], [2.525, 6.296, 4.453], [-0.006, 6.294, 4.451], [-0.012, 8.813, 4.451], [-2.508, 6.295, 4.449], [-0.008, 3.778, 4.45], [-2.507, 3.775, 4.45], [2.524, 3.777, 4.45], [-0.011, 1.257, 4.449], [1.259, 6.295, 5.294], [-3.777, 6.291, 5.29], [1.258, 8.816, 5.288], [1.257, 3.774, 5.293], [-1.256, 6.294, 5.393], [-1.256, 3.776, 5.393], [3.774, 6.293, 5.394], [-1.26, 8.812, 5.392], [1.258, 2.513, 6.139], [-3.777, 5.035, 6.143], [1.263, 7.557, 6.139], [1.261, 5.036, 6.138], [-1.257, 5.035, 6.325], [-1.26, 7.553, 6.322], [-1.263, 2.518, 6.325], [3.775, 5.034, 6.324], [-4.945, 5.038, 7.133], [2.427, 5.035, 7.134], [2.428, 7.555, 7.136], [0.089, 2.52, 7.133], [-2.608, 5.039, 7.134], [2.427, 2.519, 7.127], [0.093, 5.039, 7.133], [0.091, 7.553, 7.131], [0.451, 8.814, 7.937], [-2.962, 3.779, 7.948], [2.077, 6.296, 7.948], [0.45, 3.779, 7.941], [0.448, 1.261, 7.939], [2.073, 3.776, 7.941], [-2.966, 6.3, 7.942], [0.455, 6.296, 7.94], [0.03, 8.806, 8.947], [-2.539, 3.777, 8.957], [0.033, 3.771, 8.952], [0.028, 1.262, 8.949], [2.497, 3.782, 8.948], [2.503, 6.294, 8.955], [0.042, 6.3, 8.953], [-2.538, 6.294, 8.947], [2.352, 3.651, 11.872], [3.301, 6.784, 11.834], [-3.579, 5.564, 11.834], [-2.686, 3.632, 13.26], [0.34, 2.656, 13.259], [4.384, 4.635, 13.249], [-1.679, 6.642, 13.253], [1.383, 5.694, 13.256], [-3.664, 5.657, 14.678], [3.368, 6.667, 14.691], [-0.638, 4.682, 14.773], [0.329, 7.638, 14.75], [2.37, 3.638, 14.689], [4.384, 4.655, 16.048], [-1.693, 6.67, 16.065], [-2.669, 3.642, 16.051], [1.39, 5.65, 16.064], [0.354, 2.631, 16.049], [3.378, 6.669, 17.558], [2.366, 3.642, 17.564], [-3.677, 5.649, 17.561], [0.348, 7.661, 17.532], [-0.65, 4.654, 17.535], [-2.671, 3.639, 18.908], [1.361, 5.654, 18.915], [0.357, 2.634, 18.921], [4.378, 4.646, 18.909], [-1.657, 6.663, 18.92], [3.373, 6.656, 20.294], [2.374, 3.647, 20.297], [-3.672, 5.659, 20.269], [0.356, 7.668, 20.265], [-0.656, 4.639, 20.271], [-2.667, 3.642, 21.784], [1.331, 5.66, 21.762], [0.357, 2.632, 21.78], [4.414, 4.639, 21.766], [-1.662, 6.654, 21.78]]}}], "notes_on_the_results": {"notes": ["at hole barriers under 0.59 eV the Fermi level is inside r²SCAN's own valence band, whose holes may hold the barrier up"]}, "run_times": ["structure search with the learned potential PET-MAD (235 atoms): 2,095 s on 16 vCPUs (AMD EPYC).", "r²SCAN relaxation in our DFT code (235 atoms): 292 s on 16 vCPUs (Intel Xeon).", "r²SCAN single point in our DFT code (235 atoms): 1,275 s on 16 vCPUs (Intel Xeon)."]}